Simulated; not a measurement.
{"step": "CH2CNHCH2* → CH2CNHCH* + H*", "face": "Ni(111)", "about": "Part of a network of reactions for the thermal atomic layer deposition of Ni on itself. The slab was cut from the crystal at rev-vdW-DF2's lattice (a = 3.497 Å), and is 6.1 Å thick, with its lowest 50% of atoms held. It's a magnet in rev-vdW-DF2, with up to 0.7 μB on an atom, and the learned potentials that proposed its structures take no spin. In rev-vdW-DF2's tests of this slab with Cl, CO and an adatom, a finer k-mesh than the energies' moved an energy of adsorption by up to 0.01 eV (0.8%), a wider cell (where the site was the same) by 0.007 eV (0.4%), and more held layers by 0.01 eV (0.6%), where the percentages are of those energies' mean size. r²SCAN+rVV10 makes the clean slab a stronger magnet than rev-vdW-DF2 does (0.81 μB an atom against 0.65), and can stand apart on it: counted from CH₄ and H₂, it puts a C atom 0.48 eV higher, against at most 0.13 on the pure metals without spin.", "method": "Plane-wave PAW DFT in our DFT code. rev-vdW-DF2 made the structures and vibrations, from starts that learned potentials proposed, and r²SCAN+rVV10, optB88-vdW and RPBE are single points on those structures. optB88-vdW is close kin to rev-vdW-DF2, so their agreement shows little, and RPBE has no dispersion, so it binds large fragments too weakly. A star marks what is adsorbed. Each fragment is alone in its cell on a clean face, where a film that grows is crowded and rough. Energies are electronic, with no zero-point energy unless they say so. The slab is Ni64, with its lowest 32 atoms held, in a cell of 0.85 nm² by 22.5 Å, with a dipole correction. Its k-mesh is 2×2 shifted for structures and 3×3 shifted for energies, which are extrapolated from a Gaussian smearing of 0.2 eV. Each energy had a search for lower electronic states. rev-vdW-DF2's also tested for a magnet, and the other methods have spin only where it found one. Wavenumbers are with the slab held still, so by the reduced mass the stretch of a bond to one of its atoms is too low, by up to about half where that atom is much the lighter. Reactants and products are each at their lowest found, and apart, from runs that aren't among those timed here. Atoms count as bonded within 1.22 times the sum of their covalent radii plus 0.1 Å, and hollows of different stacking aren't told apart.", "search": "The learned potential PET-MAD began 18 scans and 40 guesses with the bonds half made, and refined the lowest, which it also tried at 24 other places. Another learned potential climbed from 32 copies of the lowest tops. DFT tried 2 of the lowest paths, and a lower one may exist. Moves between sites and conformers are taken to be faster than the step. One calculator jumped between all these structures, which is the likely cause of any warning on its trajectory's energy.", "known_errors": ["Against 15 barriers of small molecules on Ru, Rh, Ir and NiAl, derived from measurements (three are those of functionals that match molecular beams, one of them RPBE), the mean absolute error was 0.41 eV (46% of the mean size) in rev-vdW-DF2, 0.50 (55%) in r²SCAN+rVV10, 0.35 (39%) in optB88-vdW and 0.16 (18%) in RPBE. On average rev-vdW-DF2 put the 7 from the gas 0.56 eV (77%) too low, the 5 splittings on the surface 0.29 eV (31%) too low and the 3 recombinations 0.28 eV (22%) too high. In rev-vdW-DF2, 29 differences between them of over 0.2 eV (0.87 on average) were 58% off, and 86% had the right sign. So rev-vdW-DF2 missed our pass mark (0.2 eV and 25%, with differences under 50% off and 85% right in sign). RPBE met it. Trends between faces are barely tested. No measured case had a halogen, a precursor or a large ligand, or was on Mo or a silicide.", "A random 162 steps were searched again on PET-MAD alone, about three times as hard and from another seed. In rev-vdW-DF2 its top was over 0.1 eV lower (about 14% of a typical barrier) in 24, and that much higher in 11. Only 10 of the lower ones were converged saddles that lead to the products, and those were at most 0.5 eV lower.", "As a test of the program alone, VASP made r²SCAN+rVV10 single points on the same structures for 1099 steps of smaller fragments without spin. Its barriers differed from our DFT code's by a mean 0.004 eV (0.6% of their mean size), and by at most 0.03."], "outcome": "The top is a saddle that was converged on DFT's forces, with a negative curvature along its mode. DFT relaxations from its two sides gave the structures before and after it. Those could stop at 0.05 eV/Å, so either may be a shelf and no true minimum.", "top_above_the_reactants_eV": {"rev-vdW-DF2": 0.52, "r²SCAN+rVV10": 0.51, "optB88-vdW": 0.62, "RPBE": 0.62, "range": "0.11 eV, 19% of their mean size (0.11 eV without RPBE)"}, "reaction_energy_eV": {"rev-vdW-DF2": -0.09, "r²SCAN+rVV10": -0.09, "optB88-vdW": 0.0, "RPBE": 0.01, "range": "0.10 eV, of values near zero (0.09 eV without RPBE)", "signs": "too near zero to tell"}, "rates": {"about": "By transition-state theory, at kT/h over the highest in free energy of the top and the two sides, with no tunnelling, diffusion or count of equivalent paths. Where two fragments meet, a constant is per site, and is to be multiplied by both coverages. The adsorbate's atoms vibrate harmonically on a rigid slab, with imaginary modes and those under 50 cm⁻¹ raised to that, which understates the entropy of what is loosely bound.", "°C": [200, 300, 400], "forward": {"rev-vdW-DF2_zero_point_change_to_the_top_eV": -0.17, "rev-vdW-DF2_prefactor_over_the_top_at_300_°C_per_s": "1.2e+13", "log10_rate_constant_per_s": {"rev-vdW-DF2": [9.3, 10.0, 10.6], "r²SCAN+rVV10": [9.4, 10.1, 10.6], "optB88-vdW": [8.2, 9.1, 9.8], "RPBE": [8.2, 9.1, 9.8], "range": [1.2, 1.0, 0.8], "range_without_RPBE": [1.2, 1.0, 0.8]}}, "backward": {"rev-vdW-DF2_zero_point_change_to_the_top_eV": -0.02, "rev-vdW-DF2_prefactor_over_the_top_at_300_°C_per_s": "1.2e+13", "log10_rate_constant_per_s": {"rev-vdW-DF2": [6.8, 8.0, 8.8], "r²SCAN+rVV10": [6.9, 8.0, 8.8], "optB88-vdW": [6.6, 7.8, 8.7], "RPBE": [6.8, 7.9, 8.7], "range": [0.3, 0.2, 0.1], "range_without_RPBE": [0.3, 0.2, 0.1]}}}, "in_rev-vdW-DF2": {"apart": {"CH2CNHCH2*": "C to 1 Ni (×2); C to 3 Ni; N to 1 Ni", "CH2CNHCH*": "C to 3 Ni (×2); N to 1 Ni; C to 1 Ni", "H*": "H to 3 Ni"}, "along_the_path": {"before": {"eV_against_the_top_on_the_structures_mesh": -0.48, "parting_C7–H9_Å": 1.12, "bonded": "C to 1 Ni; C to 3 Ni; N to 1 Ni; C to 2 Ni"}, "top": {"eV_against_the_top_on_the_structures_mesh": 0.0, "parting_C7–H9_Å": 1.68, "bonded": "C to 1 Ni; C to 3 Ni (×2); N to 1 Ni; H to 1 Ni"}, "after": {"eV_against_the_top_on_the_structures_mesh": -0.59, "parting_C7–H9_Å": 2.81, "bonded": "C to 1 Ni; C to 3 Ni (×2); N to 1 Ni; H to 3 Ni"}}, "at_the_top": {"bonds_to_the_slab_Å": {"C1–Ni(s)": [2.02], "C4–Ni(s)": [1.88, 2.18, 2.27], "N5–Ni(s)": [2.13], "C7–Ni(s)": [1.88, 2.09, 2.18], "H9–Ni(s)": [1.5]}, "own_bonds_Å": {"C1–H2": 1.09, "C1–H3": 1.1, "C1–C4": 1.43, "C4–N5": 1.4, "N5–H6": 1.03, "N5–C7": 1.42, "C7–H8": 1.1}, "bader_charge_e": -0.57, "bader_charges_e": {"C1": -0.14, "H2": 0.04, "H3": 0.01, "C4": 0.13, "N5": -1.1, "H6": 0.39, "C7": 0.07, "H8": 0.06, "H9": -0.04}, "work_function_eV": {"clean": 5.33, "with_it": 4.2}, "d_band_centre_of_the_bonded_atoms_when_clean_eV": -1.46, "moment_of_the_cell_μB": {"clean": 41.45, "with_it": 39.72}, "largest_move_of_a_slab_atom_Å": 0.14, "wavenumbers_cm-1": "818i 107 165 192 272 319 368 407 453 527 582 630 656 796 855 893 1069 1076 1209 1238 1401 1413 1840 2927 2950 3046 3330", "structure_Å": "C1 0.00 0.00 2.09; H2 0.14 1.06 2.31; H3 -0.69 -0.51 2.78; C4 1.10 -0.73 1.55; N5 1.33 -2.02 2.04; H6 0.80 -2.32 2.87; C7 2.26 -2.93 1.49; H8 2.47 -3.73 2.22; H9 3.75 -2.16 1.51; Ni(s) -0.45 -0.17 0.13; Ni(s) 2.08 -0.14 0.06; Ni(s) 0.75 -2.38 0.02; Ni(s) 3.35 -2.33 0.08; Ni(s) 2.04 -4.45 0.07"}}, "run_times": ["a search for a fragment's poses with the learned potential PET-MAD (73 atoms): 542 s on 16 vCPUs (AMD EPYC).", "a search for a step's saddles with the learned potential PET-MAD (73 atoms): 331 s on 16 vCPUs (Intel Xeon).", "rev-vdW-DF2 search for a saddle and its ends in our DFT code, with the learned potential PET-MAD choosing the steps (73 atoms): 945 s on 16 vCPUs (AMD EPYC).", "rev-vdW-DF2 relaxation of a slab in our DFT code (64 atoms): 78 s on 16 vCPUs (AMD EPYC).", "rev-vdW-DF2 single point on a slab in our DFT code, with a search for lower electronic states, 3 runs (64 to 73 atoms): 145 to 230 s each on 16 vCPUs (AMD EPYC, Intel Xeon).", "r²SCAN+rVV10 single point on a slab in our DFT code, with a search for lower electronic states, 2 runs (64 to 73 atoms): 550 to 595 s each on 16 vCPUs (AMD EPYC, Intel Xeon).", "optB88-vdW single point on a slab in our DFT code, with a search for lower electronic states, 2 runs (64 to 73 atoms): 158 to 185 s each on 16 vCPUs (AMD EPYC).", "RPBE single point on a slab in our DFT code, with a search for lower electronic states, 2 runs (64 to 73 atoms): 252 to 316 s each on 16 vCPUs (AMD EPYC, Intel Xeon).", "searches for saddles and their ends with a learned potential, and not DFT (73 atoms): 24 s on one shared H100.", "rev-vdW-DF2 force constants of an adsorbate by finite differences in our DFT code, 2 runs (73 atoms): 512 to 946 s each on 16 vCPUs (AMD EPYC, Intel Xeon)."]}